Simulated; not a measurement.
{"formula": "Sr2AcGaO5", "space_group": "I4/mcm", "property": "spin–orbit splittings at the band edges", "method": {"name": "r²SCAN with spin–orbit coupling", "program": "dft", "known_error": "In our tests on 11 semiconductors with no atom heavier than tellurium, r²SCAN's split-off energies were typically 5% under the measured ones (in Carrier and Wei, arXiv:cond-mat/0403409), while its gaps are usually too narrow, and its spin splittings have had only one test against measurement (Sakano et al., arXiv:1205.3005)."}, "notes": ["The bands, and so the gap, were made self-consistent with spin–orbit coupling, with no atom moved.", "The crystal has an inversion, which with time reversal keeps every level twofold, so no band's spins are split.", "Coordinates of k are in the reciprocal axes of the conventional cell.", "The remaining notes are on the crystal's structure and ground state.", "The gap in r²SCAN is typically 20 to 30% too narrow, by our tests."], "structure": {"cell": {"a": 6.808, "c": 11.42}, "sites": [["Sr", "8h", 0.172, 0.672, 0], ["Ga", "4b", 0, 0.5, 0.25], ["Ac", "4a", 0, 0, 0.25], ["O", "4c", 0, 0, 0], ["O", "16l", 0.1501, 0.6501, 0.3486]], "relaxed_in": "r²SCAN", "starting_structure": "a calculated one from the Alexandria database"}, "values": {"r²SCAN_gap_without_the_coupling_eV": 4.01, "r²SCAN_gap_with_the_coupling_eV": 4.01, "valence_top_at": "zone-boundary point k = (0.5, 0.5, 0)", "conduction_bottom_at": "Γ", "valence_spin_splitting_meV": 0, "valence_spin_splitting_coefficient_α_eV_Å": 0, "conduction_spin_splitting_meV": 0, "conduction_spin_splitting_coefficient_α_eV_Å": 0}, "ground_state": {"method": "r²SCAN", "program": "dft", "energy_above_hull_meV_per_atom": 1, "magnetic_order": "none"}, "notes_on_the_results": {"notes": ["Without the coupling, neither edge is a threefold level that lies clear of the other bands, so no split-off energy is given."]}, "run_times": {"this_property": ["r²SCAN+SOC single point with band energies (18 atoms, 32 k-points, with a search for the band edges over many further k-points): 6.3 min on 16 vCPUs (Intel Xeon)."]}}